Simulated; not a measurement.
{"formula": "Pb5Ge3O11", "space_group": "P-6", "property": "relaxed structure and formation energy", "method": {"name": "r²SCAN", "program": "dft", "known_error": "On oxides and halides in our tests, it missed measured formation enthalpies by 0.07 eV per atom and volumes by 1% on average. Its competing phases and elements may have used any of our builds. Put on one zero, their energies agreed within 0.13 meV per atom in nine of ten, but about one magnetic run in fifty ended in another state."}, "notes": ["A learned potential took the relaxation's first steps, and DFT finished it. No distortion of lower symmetry was looked for, except any that an order of spins or orbitals brings, so the crystal may be unstable against one.", "The values with spin–orbit coupling rest on a further run, with no atom moved. All the others leave it out. In our tests on four compounds of Pb, formation energies lay 0.12 eV per atom below measured enthalpies on average without the coupling, and 0.03 below with it.", "The hull is built from a list of measured and predicted phases of these elements, in the same method. Most of those were relaxed by a learned potential and then loosely by DFT, which in a few left the potential's cell as it was.", "Without spin–orbit coupling, which lowers free atoms of Tl, Pb, Bi and Po, the cohesive energy is too high.", "A label such as Pb1 counts that element's sites, in the structure's order.", "The formation energy is relative to fcc Pb, diamond Ge and O₂ molecules.", "The gap in r²SCAN is typically 20 to 30% too narrow, by our tests.", "With spin–orbit coupling a gap in r²SCAN is usually too narrow, so it needn't be nearer the real one than the gap without."], "caution": "Some of these results are doubtful; see the notes after them.", "structure": {"cell": {"a": 10.246, "c": 10.697}, "sites": [["Pb", "1a", 0, 0, 0], ["Pb", "1c", "1/3", "2/3", 0], ["Pb", "2g", 0, 0, 0.3256], ["Pb", "2h", "1/3", "2/3", 0.3385], ["Pb", "3k", 0.4116, 0.0797, 0.5], ["Pb", "6l", 0.4049, 0.3332, 0.183], ["Ge", "3k", 0.0507, 0.724, 0.5], ["Ge", "6l", 0.0601, 0.3486, 0.1526], ["O", "3j", 0.0236, 0.4015, 0], ["O", "3k", 0.08, 0.2494, 0.5], ["O", "3k", 0.1482, 0.6237, 0.5], ["O", "6l", 0.1795, 0.0248, 0.1656], ["O", "6l", 0.1827, 0.7412, 0.1598], ["O", "6l", 0.3239, 0.2492, 0.3736], ["O", "6l", 0.4327, 0.0088, 0.2635]], "relaxed_in": "r²SCAN", "before_relaxation": {"source": "a calculated one from the Materials Project", "space_group": "P-6", "cell": {"a": 10.41, "c": 10.864}, "sites": [["Pb", "1a", 0, 0, 0], ["Pb", "1c", "1/3", "2/3", 0], ["Pb", "2g", 0, 0, 0.3243], ["Pb", "2h", "1/3", "2/3", 0.3386], ["Pb", "3k", 0.4065, 0.0772, 0.5], ["Pb", "6l", 0.4012, 0.3339, 0.1837], ["Ge", "3k", 0.0488, 0.7228, 0.5], ["Ge", "6l", 0.0581, 0.3485, 0.1521], ["O", "3j", 0.022, 0.4022, 0], ["O", "3k", 0.0812, 0.2446, 0.5], ["O", "3k", 0.1477, 0.6247, 0.5], ["O", "6l", 0.1795, 0.0241, 0.1639], ["O", "6l", 0.1883, 0.7437, 0.162], ["O", "6l", 0.3261, 0.2488, 0.3746], ["O", "6l", 0.4353, 0.0148, 0.2615]]}}, "values": {"formation_energy_eV_per_atom": -1.565, "energy_above_hull_meV_per_atom": 1, "cohesive_energy_eV_per_atom": 4.56, "band_gap_eV": 2.7, "gap_is_direct": false, "least_direct_gap_eV": 2.77, "density_g_per_cm3": 7.32, "volume_Å3_per_atom": 17.06, "magnetic_order": "none", "formation_energy_with_spin_orbit_eV_per_atom": -1.485, "band_gap_with_spin_orbit_eV": 2.55, "least_direct_gap_with_spin_orbit_eV": 2.59, "dimensions_of_bonding": 3, "is_polar": false, "nearest_neighbours_Å": {"Ge–O": 1.73, "Pb–O": 2.19}, "neighbours": {"Pb1": "6 O at 2.47 Å [PbO₆ trigonal prism]", "Pb2": "9 O (6 at 2.66 and 3 at 2.97 Å)", "Pb3": "6 O (3 at 2.43 and 3 at 2.93 Å) [distorted PbO₃ trigonal pyramid; 3 more O at 3.05 Å]", "Pb4": "6 O (3 at 2.44 and 3 at 2.79 Å) [3 more O at 3.23 Å]", "Pb5": "6 O (1 at 2.19 and 5 at 2.67 to 2.72 Å)", "Pb6": "4 O (3 at 2.21 to 2.32 and 1 at 2.84 Å) [PbO₃ trigonal pyramid; 1 more O at 3.26 Å]", "Ge1 and Ge2": "4 O at 1.73 to 1.82 Å [GeO₄ tetrahedron, angles 101 to 114°]", "O1": "2 Ge at 1.82 Å (128° apart) and 1 Pb at 2.97 Å", "O2 and O5": "1 Ge at 1.75 to 1.77 Å and 3 Pb (1 at 2.19 to 2.28 and 2 at 2.66 to 2.93 Å)", "O3": "1 Ge at 1.76 Å and 3 Pb (2 at 2.44 and 1 at 2.72 Å)", "O4": "1 Ge at 1.73 Å and 3 Pb (1 at 2.43, 1 at 2.47 and 1 at 2.84 Å)", "O6 and O7": "1 Ge at 1.75 to 1.76 Å and 2 Pb (1 at 2.21 to 2.32 and 1 at 2.67 to 2.69 Å)"}, "shortest_distances_of_other_pairs_Å": {"Ge–Ge": 3.26, "Pb–Ge": 3.42, "Pb–Pb": 3.45}, "lowest_mixture_of_other_formulas": [{"formula": "PbGeO3", "space_group": "R-3", "share_of_atoms": 0.526, "formation_energy_eV_per_atom": -1.647, "structure_is_from": "the Materials Project"}, {"formula": "Pb3GeO5", "space_group": "P2_1", "share_of_atoms": 0.474, "formation_energy_eV_per_atom": -1.475, "structure_is_from": "the Materials Project"}], "energy_above_that_mixture_meV_per_atom": 1}, "measured": ["Measured on Pb5Ge3O11 (P3): band gap 3.2 eV (single crystal, approximate).", "Measured on Pb5Ge3O11 (P3): density 7.33 g/cm³ (single crystal).", "Measured on Pb5Ge3O11 (trigonal, P3): density 7.33 g/cm³ (single crystal, bulk density).", "Measured: volume 16.79 Å³/atom (diffraction)."], "notes_on_the_results": {"notes": ["Through its 4 to 9 O, each Pb shares faces with 0 to 2 Pb, edges with 0 to 6 Ge, and corners with 6 to 8 Pb and 0 to 6 Ge. Through its 4 O, Ge1 shares an edge with 1 Pb, and corners with 8 Pb. Through its 4 O, Ge2 shares an edge with 1 Pb, and corners with 7 Pb and 1 Ge (Ge–O–Ge 128°).", "Another structure of this formula, a measured one (COD 2104666) in space group P3, lies 2 meV per atom below the crystal, which counts as a tie, and has nearly the same volume.", "The relaxed crystal is itself among the listed phases, one from the Materials Project, and the Materials Project or the COD lists a sample in its space group.", "No moments survive from a start with parallel spins.", "The band gap is indirect, from A to M. The least direct gap lies at M.", "Its band edges weren't searched for again with spin–orbit coupling, so its gap with that may be too wide."]}, "run_times": {"relaxation_and_ground_state": ["The learned potential PET-MAD, first guess at the structure, which DFT may not use (57 atoms): 14 s on 4 vCPUs (Intel Xeon).", "r²SCAN single point (57 atoms, 3×3×3 k-mesh, spin-polarised): 32 s on 16 vCPUs (Intel Xeon).", "r²SCAN single point (57 atoms, 2×2×2 k-mesh): 42 s on 4 vCPUs (Intel Xeon).", "r²SCAN relaxation, 2 runs (57 atoms): 31 s (3×3×3 k-mesh, 8 steps) and 73 s (4×4×4 k-mesh, 2 steps) on 16 vCPUs.", "r²SCAN single point with band energies, 2 runs (57 atoms, 3×3×3 k-mesh): 16 s (bands at 10 k-points) and 94 s (bands at 21 k-points) on 16 vCPUs.", "r²SCAN+SOC single point with band energies (57 atoms, 2×2×2 k-mesh, bands at 8 k-points): 97 s on 16 vCPUs (Intel Xeon).", "Together these used 95 vCPU-minutes."]}}